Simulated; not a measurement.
{"formula": "LaCuOSe", "space_group": "P4/nmm", "property": "point defect", "of": {"defect": "Zr on La's site"}, "method": {"name": "r²SCAN supercell at one k-point, searched from several starting structures in PBEsol, relaxed in VASP, given its energies by single points in our DFT code, corrected for its size, and set against HSE06's band edges", "program": "VASP 6.6.1 for the supercells' structures, with our DFT code for their energies, our DFT code for the band edges and the permittivity, and pydefect 0.10.1 for the correction", "known_error": "Twenty donors' levels were 0.15 eV from measured ones on average, but the seven deeper than 0.1 eV were 0.4 off and the worst 1.4; formation energies were 0.5 eV off for Schottky and Frenkel pairs, nearly all in halides, and a like calculation of neutral oxygen vacancies was 0.8 eV off. All those tests but the oxygen vacancies' had VASP's energies for the supercells, and not our DFT code's. The cells weren't relaxed again in our DFT code, which would usually change the energies only slightly. A capture's relaxation and emission peak are more sensitive to that."}, "notes": ["Charges from +1 to −1 were calculated, in a supercell of 64 atoms whose images lie 11.5 Å apart. There, at one mean-value k-point, away from Γ, VASP relaxed eight defect structures with PBEsol, and then, with r²SCAN, the best at each charge that the defect held. A relaxation stops, often at its first step in the second functional, once it is predicted to gain under 4 meV more in the first or 8 meV in the second, and that gain is counted. One that runs out of steps may have up to 50 meV left. The size correction (after Kumagai and Oba) uses a static permittivity of 17 to 21 by axis.", "O₂ is taken as no richer than at 1000 K and 1 bar, and all else is at 0 K.", "Each charge's spin was chosen at a k-point that splits degenerate levels, and in PBEsol unless another came close there, so a higher one may be the true one. Only the nearest neighbours are listed, so longer bonds may be left out. HSE06 often makes so wide a gap too narrow, by a few tenths of an eV or, in the widest, by over 2 eV, so levels may lie further from one edge or both than is given, and one just inside the true gap may be missed. The edges' error also passes into the formation energies of charged states, and of those with a shallow or localised carrier.", "The remaining notes are on the crystal's structure and ground state.", "r²SCAN puts Cu's and Ag's filled d levels too high, so such a compound's gap is typically 0.6 to 1.1 eV too narrow, and can close."], "caution": "Some of these results are doubtful; see the notes after them.", "structure": {"origin_choice": 2, "cell": {"a": 4.057, "c": 8.815}, "sites": [["La", "2c", 0.25, 0.25, 0.3596], ["Cu", "2a", 0.75, 0.25, 0], ["O", "2b", 0.75, 0.25, 0.5], ["Se", "2c", 0.25, 0.25, 0.8331]], "relaxed_in": "r²SCAN", "starting_structure": "a measured one from the Crystallography Open Database"}, "values": {"host_band_gap_eV": 2.71, "stable_charges": [1, 0], "further_charges_may_be_stable": true, "transition_levels": [{"charges": "+1/0", "above_valence_band_eV": 1.83, "below_conduction_band_eV": 0.89}], "formation_energy_with_fermi_level_at_valence_band_top_eV": {"+1": 0.08, "0": 1.9}, "formation_energy_with_fermi_level_in_mid_gap_eV": 1.43, "growth_for_these_energies": {"favours_the_defect": "most", "chemical_potentials_from_elements_at_0_K_eV": {"Zr": -4.84, "La": -5.22}, "in_equilibrium_with": ["elemental Cu", "solid ZrO₂ from the Materials Project", "solid LaCuSe₂ from the Materials Project"]}, "unpaired_electrons": {"+1": 0, "0": 1}, "capture_of_a_carrier": {"charge_before": 0, "captures": "hole", "zero_phonon_line_eV": 1.83, "relaxation_energy_eV": 0.41, "mean_phonon_energy_meV": 56, "huang_rhys_factor": null, "classical_barrier_to_nonradiative_capture_eV": null, "emission_peak_if_radiative_eV": 1.42, "emission_width_at_300_K_eV": 0.4}}, "ground_state": {"method": "r²SCAN", "program": "our DFT code", "energy_above_hull_meV_per_atom": 0, "magnetic_order": "none"}, "notes_on_the_results": {"notes": ["Aligned by the mean electrostatic potential, HSE06's valence-band top lies 0.59 eV below r²SCAN's, and its conduction-band bottom 0.26 eV above r²SCAN's, whose gap is 1.86 eV with the supercell's settings. Unless it is said below, a deep level stays put while those edges move, so its depth changes by that edge's shift.", "The formation energies and levels are from single points in our DFT code with r²SCAN, at the same k-point, on the structures that VASP relaxed: the perfect cell's and the defect's at charges of +1, 0 and −1. The elements' energies are our DFT code's too, as the chemical potentials are. The structures, the spins, the orbitals that decide which states count and the relaxation that follows a capture are VASP's. So are r²SCAN's own gap and band edges above.", "At a charge of +1, it has 4 O at 2.05 Å and 4 Se at 3.47 Å, where La had 4 O at 2.38 Å and 4 Se at 3.33 Å, and lies 0.4 Å off the site. At a charge of 0, with one unpaired electron and 77% of the atoms' spin on one Zr, it has 4 O at 2.09 Å, where La had 4 O at 2.38 Å and 4 Se at 3.33 Å (of which 4 Se are now 3.59 Å away), and lies 0.5 Å off the site. At a charge of −1, it has 4 O at 2.07 Å, where La had 4 O at 2.38 Å and 4 Se at 3.33 Å (of which 4 Se are now 3.62 to 3.66 Å away), and lies 0.6 Å off the site.", "At a charge of 0 the defect can capture a hole from the valence-band top, which frees 1.83 eV. The atoms then move, by 2.3 amu^½ Å in mass-weighted distance, and give 0.41 eV to phonons, so the emission peaks at 1.42 eV. Of that relaxation, 0.16 eV is the correction for the cell's size, mostly for the ions' polarisation beyond it. The motion and its forces are only those within the cell. By the forces that set off that motion, the phonons' mean energy is 56 meV. That makes the band 0.36 eV wide at half its height in the cold, and 0.40 eV at 300 K. The classical barrier to capture and the Huang–Rhys factor are too sensitive to the small forces that were left on the initial structure to be given. Any error in HSE06's gap passes into these energies. Stiff modes rule the phonons' mean energy, so a Huang–Rhys factor made from it would be a lower bound. This isn't the light of a transition within Zr's own d or f shells, which wasn't calculated. In our tests in GaN, this method's emission peaks were 0.15 to 0.9 eV too low.", "Where Zr has a partly filled d or f shell, its levels are less sure, since r²SCAN misplaces such a shell. Much of the conduction-band bottom lies on La, whose 4f levels r²SCAN misplaces, so the defect's levels are less sure than usual.", "The energy at a charge of −1 turns on whether one of its orbitals shifts with a band edge from r²SCAN to HSE06, so neither that nor its levels are settled. Whether a charge more negative than 0 is stable isn't known, since that turns on an energy that this method can't give.", "These numbers aren't settled, and are only for information. With the Fermi level at the valence-band top, the formation energy came out at 4.61 eV at a charge of −1. Counted from the valence-band top, the runs put the level (0/−1) at 2.71 eV."]}, "run_times": {"this_property": ["Our DFT code, r²SCAN single point, 5 runs: from 8 s (8 atoms, 64 k-points) to 51 s (64 atoms, 1 k-point) on 4 vCPUs, summing to 3.3 min.", "Our DFT code, HSE06 single point with band energies (8 atoms, 64 k-points, bands at 2 k-points): 39 s on 16 vCPUs (AMD EPYC).", "Our DFT code, r²SCAN single point with band energies (8 atoms, 128 k-points, bands at 4 k-points): 8 s on 4 vCPUs (AMD EPYC).", "Our DFT code, r²SCAN DFPT Γ-point phonons, permittivity and Born charges with their ground state (8 atoms, 100 k-points, further k-points of its own for the field's response): 32 s on 16 vCPUs (AMD EPYC).", "pydefect, finite-size charge corrections, 10 runs: 2 s each on 4 vCPUs, summing to 20 s.", "Its runs, timed or not, include those on the perfect crystal, and any on an element, but not those behind its hull of competing phases."]}}